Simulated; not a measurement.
{"formula": "BaAg5", "space_group": "P6/mmm", "property": "shifts of the vibrations at Γ with pressure", "method": {"name": "harmonic modes at Γ, from force constants by perturbation theory in r²SCAN, in cells with 2% less and more volume, with the shape and atoms relaxed", "program": "The DFT code, with our own scripts for the modes and their slopes", "known_error": "In our only test on a metal, Sb, the slope was nearly twice the measured one, while in 14 insulators without moments, half of 62 measured slopes, all under 10 cm⁻¹ per GPa, were met within 0.4."}, "notes": ["A Grüneisen parameter is −d ln ν/d ln V, and a slope is that times the frequency over the bulk modulus, both at zero pressure and 0 K.", "Under 50 cm⁻¹ neither a Grüneisen parameter nor a slope counts as a value, since a small error in the forces can change them much.", "In our tests, two codes' Grüneisen parameters differed by up to 0.15 for lines above 170 cm⁻¹, and mostly by up to 0.4 for those from 90 to 150, and none under 90 was compared. For a line near 90 cm⁻¹ that pressure softens fast, they were −5.9 and −4.4.", "In our tests on 20 non-magnetic metals in r²SCAN, 1.5 times the k-points along each axis changed the highest line's Grüneisen parameter by 3% or less in 18, and by 10 and 14% in the other two.", "The k-points can move a metal's low modes far: in our tests a denser mesh raised one by half in one metal, and made a large imaginary one real in another."], "caution": "Some of these results are doubtful; see the notes after them.", "structure": {"cell": {"a": 5.851, "c": 4.589}, "sites": [["Ba", "1a", 0, 0, 0], ["Ag", "2c", "1/3", "2/3", 0], ["Ag", "3g", 0.5, 0, 0.5]], "relaxed_in": "r²SCAN", "starting_structure": "a measured one from the Crystallography Open Database"}, "values": {"highest_mode_slope_cm-1_per_GPa": 5.9, "highest_mode_gruneisen_parameter": 2.1, "least_gruneisen_parameter_of_modes_from_50_cm-1": 0.1, "modes": [{"frequency_cm-1": 48, "symmetry": "A2u", "allowed_in": "infrared", "gruneisen_parameter": null, "slope_cm-1_per_GPa": null, "kinetic_energy_and_motion": "Ba 79%, Ag 21%"}, {"frequency_cm-1": 69, "symmetry": "B1u", "allowed_in": "neither Raman nor infrared", "gruneisen_parameter": 0.1, "slope_cm-1_per_GPa": 0.1, "kinetic_energy_and_motion": "Ag 100%"}, {"frequency_cm-1": 73, "symmetry": "E1u", "allowed_in": "infrared", "gruneisen_parameter": 2.1, "slope_cm-1_per_GPa": 2.5, "kinetic_energy_and_motion": "Ag 72%, Ba 28%"}, {"frequency_cm-1": 81, "symmetry": "E2g", "allowed_in": "Raman", "gruneisen_parameter": 2.6, "slope_cm-1_per_GPa": 3.4, "kinetic_energy_and_motion": "Ag 100%"}, {"frequency_cm-1": 90, "symmetry": "E1u", "allowed_in": "infrared", "gruneisen_parameter": 2.7, "slope_cm-1_per_GPa": 4.0, "kinetic_energy_and_motion": "Ag 67%, Ba 33%"}, {"frequency_cm-1": 102, "symmetry": "E2u", "allowed_in": "neither Raman nor infrared", "gruneisen_parameter": 2.4, "slope_cm-1_per_GPa": 4.0, "kinetic_energy_and_motion": "Ag 100%"}, {"frequency_cm-1": 125, "symmetry": "E1u", "allowed_in": "infrared", "gruneisen_parameter": 2.2, "slope_cm-1_per_GPa": 4.6, "kinetic_energy_and_motion": "Ag 81%, Ba 19%"}, {"frequency_cm-1": 125, "symmetry": "B1g", "allowed_in": "neither Raman nor infrared", "gruneisen_parameter": 2.1, "slope_cm-1_per_GPa": 4.3, "kinetic_energy_and_motion": "Ag 100%"}, {"frequency_cm-1": 156, "symmetry": "B2u", "allowed_in": "neither Raman nor infrared", "gruneisen_parameter": 3.1, "slope_cm-1_per_GPa": 8.1, "kinetic_energy_and_motion": "Ag 100%"}, {"frequency_cm-1": 169, "symmetry": "A2u", "allowed_in": "infrared", "gruneisen_parameter": 2.1, "slope_cm-1_per_GPa": 5.9, "kinetic_energy_and_motion": "Ag 100%"}], "bulk_modulus_GPa": 61, "percent_change_of_axes_for_1_percent_of_volume": {"a": 0.43, "c": 0.15}}, "ground_state": {"method": "r²SCAN", "program": "dft", "energy_above_hull_meV_per_atom": 0, "magnetic_order": "none"}, "notes_on_the_results": {"notes": ["If it's really a metal, free electrons largely hide the infrared lines.", "A separate calculation of its harmonic spectrum, by frozen waves, found no imaginary mode at its own wavevectors."]}, "run_times": {"this_property": ["r²SCAN relaxation in a fixed cell, 7 runs (6 atoms, 891 k-points, 1 step): 6 to 8 s each on 16 vCPUs (AMD EPYC), summing to 49 s.", "r²SCAN DFPT Γ-point phonons with their ground state, 3 runs (6 atoms, 891 k-points): 7.1 to 7.3 min each on 16 vCPUs (AMD EPYC), summing to 22 min.", "Together these used 6.0 vCPU-hours."]}}